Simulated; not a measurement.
{"formula": "CdP2", "space_group": "I4_122", "property": "point defect", "of": {"defect": "N on P's site"}, "method": {"name": "r²SCAN supercell at one k-point, searched from several starting structures in PBEsol, corrected for its size, and set against HSE06's band edges", "program": "VASP 6.6.1, with our DFT code for the band edges and the permittivity, and pydefect 0.10.1 for the correction"}, "notes": ["Charges from +2 to −2 were calculated, in a supercell of 48 atoms whose images lie 11.0 Å apart. There, at one mean-value k-point, away from Γ, VASP relaxed 20 defect structures with PBEsol, and then, with r²SCAN, the best at each charge that the defect held. A relaxation stops, often at its first step in the second functional, once it is predicted to gain under 4 meV more in the first or 8 meV in the second, and that gain is counted. One that runs out of steps may have up to 50 meV left. The size correction (after Kumagai and Oba) uses a static permittivity of 12.7 to 14.9 by axis.", "N₂ is taken as no richer than at 1000 K and 1 bar, and all else is at 0 K."], "caution": "Some of these results are doubtful; see the notes after them.", "values": {"host_band_gap_eV": 1.37, "stable_charges": [0], "transition_levels": [], "formation_energy_with_fermi_level_at_valence_band_top_eV": {"+2": 2.57, "+1": 2.1, "0": 1.85, "-1": 3.86, "-2": 5.57}, "formation_energy_with_fermi_level_in_mid_gap_eV": 1.85, "growth_for_these_energies": {"favours_the_defect": "most", "chemical_potentials_from_elements_at_0_K_eV": {"N": -1.03, "P": -0.23}, "in_equilibrium_with": ["N₂ gas at 1000 K and 1 bar", "solid Cd₃P₂ from the Materials Project"]}}, "structure": {"cell": {"a": 7.75, "c": 4.481}, "sites": [["Cd", "4a", 0, 0, 0], ["P", "8f", 0.4234, 0.25, 0.125]], "relaxed_in": "r²SCAN", "starting_structure": "a calculated one from the Alexandria database"}, "ground_state": {"method": "r²SCAN", "program": "our DFT code", "energy_above_hull_meV_per_atom": 20, "magnetic_order": "none"}, "notes_on_the_results": {"notes": ["Aligned by the mean electrostatic potential, HSE06's valence-band top lies 0.26 eV below r²SCAN's, and its conduction-band bottom 0.12 eV above r²SCAN's, whose gap is 0.99 eV with the supercell's settings. Unless it is said below, a deep level stays put while those edges move, so its depth changes by that edge's shift.", "The defect is neutral at every Fermi level, with no level in the gap. No positive state was found to be stable in the gap (though the crossing (+1/0) lies only 0.25 eV inside the valence band).", "At a charge of 0, it has 2 P at 1.74 Å and 2 Cd at 2.62 to 2.64 Å, where P had 2 P at 2.21 Å and 2 Cd at 2.63 Å, and lies 0.3 Å off the site.", "At a charge of +2 it or the atoms near it can rearrange, but the best such structure that was found misses being stable by 0.71 eV where it comes nearest: it has 3 P at 1.80 Å and 1 Cd at 2.63 Å, where P had 2 P at 2.21 Å and 2 Cd at 2.63 Å (of which 1 Cd is now 3.88 Å away), and lies 1.1 Å off the site, and one P atom has moved 0.8 Å towards the defect's site.", "At a charge of +1 and −1, where it isn't stable, the last carriers may be the band's own, which only so small a cell holds near the defect. An electron that might trap itself beside it wasn't sought. Only the nearest neighbours are listed, so longer bonds may be left out.", "The remaining notes are on the crystal's structure and ground state.", "The crystal lies 20 meV per atom above another structure of this formula, one from the Materials Project in space group P4_12_12.", "At its size, the gap in r²SCAN is typically 20 to 40% too narrow, by our tests, and can be under half the real one."], "on_the_method": {"known_error": "This sort of defect wasn't checked systematically, but donors' levels deeper than 0.1 eV were 0.4 eV from measured ones on average, and anion vacancies' 0.6 eV; formation energies were 0.5 eV off for Schottky and Frenkel pairs, nearly all in halides, and a like calculation of neutral oxygen vacancies was 0.8 eV off."}}, "run_times": {"this_property": ["Our DFT code, r²SCAN single point (6 atoms, 81 k-points): 5 s on 4 vCPUs (AMD EPYC).", "Our DFT code, HSE06 single point with band energies (6 atoms, 6×6×6 k-mesh, bands at 1 k-point): 45 s on 16 vCPUs (AMD EPYC).", "Our DFT code, r²SCAN single point with band energies (6 atoms, 192 k-points, bands at 4 k-points): 8 s on 4 vCPUs (AMD EPYC).", "Our DFT code, r²SCAN DFPT Γ-point phonons, permittivity and Born charges with their ground state (6 atoms, 108 k-points, 9×9×9 k-mesh for the density and further k-points of its own for the field's response): 92 s on 4 vCPUs (AMD EPYC).", "pydefect, finite-size charge corrections, 19 runs: 2 to 3 s each on 4 vCPUs, summing to 47 s.", "Its runs, timed or not, include those on the perfect crystal, and any on an element, but not those behind its hull of competing phases."]}}